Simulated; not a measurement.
{"formula": "Sr7Ir4O15", "space_group": "P2_1", "property": "refractive index and optical absorption", "method": {"name": "r²SCAN by independent particles, moved to HSE06's gap, without excitons, local fields, phonons or spin–orbit coupling", "program": "dft", "known_error": "In our tests on 54 crystals with direct gaps over 1.2 eV, it missed the refractive index measured below the gap by 3% on average, while Abbe numbers were about a quarter too high, and absorption near the edge was often only half the measured."}, "notes": ["The onsets share the error of HSE06's gap. We have no test on such crystals, and in our tests on nine compounds of Pd, Pt or Ir without moments, none an oxide, fluoride or chloride, HSE06 missed the measured gap by 0.3 eV on average, either way.", "Coordinates of k are in the reciprocal axes of the conventional cell."], "caution": "Some of these results are doubtful; see the notes after them.", "structure": {"cell": {"a": 6.927, "b": 9.835, "c": 10.62, "beta": 91.98}, "sites": [["Sr", "2a", 0.0011, 0, 0.2476], ["Sr", "2a", 0.147, 0.649, 0.05], ["Sr", "2a", 0.1469, 0.8576, 0.5569], ["Sr", "2a", 0.3329, 0.9951, 0.9373], ["Sr", "2a", 0.3403, 0.5148, 0.4443], ["Sr", "2a", 0.4908, 0.816, 0.2811], ["Sr", "2a", 0.4935, 0.695, 0.7826], ["Ir", "2a", 0.0867, 0.3374, 0.1697], ["Ir", "2a", 0.089, 0.1662, 0.674], ["Ir", "2a", 0.2664, 0.181, 0.477], ["Ir", "2a", 0.2749, 0.3311, 0.9777], ["O", "2a", 0.0118, 0.8927, 0.0116], ["O", "2a", 0.0145, 0.6059, 0.5043], ["O", "2a", 0.0447, 0.0039, 0.7771], ["O", "2a", 0.1513, 0.7441, 0.7849], ["O", "2a", 0.1567, 0.7482, 0.2802], ["O", "2a", 0.1758, 0.343, 0.5911], ["O", "2a", 0.1984, 0.3113, 0.3404], ["O", "2a", 0.1923, 0.1627, 0.0909], ["O", "2a", 0.2321, 0.2114, 0.8336], ["O", "2a", 0.3462, 0.0286, 0.3678], ["O", "2a", 0.3417, 0.4402, 0.1381], ["O", "2a", 0.3465, 0.072, 0.6335], ["O", "2a", 0.347, 0.4849, 0.8697], ["O", "2a", 0.4539, 0.7649, 0.029], ["O", "2a", 0.4657, 0.7546, 0.5337]], "relaxed_in": "r²SCAN", "starting_structure": "a guess, made by putting other elements into another crystal's structure, and relaxing or resizing it with learned potentials"}, "values": {"refractive_index_at_long_wavelengths": 2.45, "electronic_permittivity": 6.09, "refractive_index_at_589_nm": 2.34, "refractive_index_at_589_nm_by_polarisation": {"along b": 1.98, "at 45° from c": 2.13, "at 43° from a": 2.91}, "birefringence_at_long_wavelengths": 0.591, "birefringence_at_589_nm": 0.924, "abbe_number": null, "onset_of_direct_absorption_at_1_per_μm_eV": 1.44, "onset_above_band_gap_eV": 0.09, "onset_of_direct_absorption_at_10_per_μm_eV": 1.98, "direct_absorption_at_589_nm_per_μm": 7.8, "efficiency_of_an_ideal_solar_cell_0.5_μm_thick_by_direct_absorption_percent": 30.1}, "ground_state": {"method": "r²SCAN", "program": "dft", "energy_above_hull_meV_per_atom": 0, "magnetic_order": "none"}, "notes_on_the_results": {"notes": ["Every transition is moved up by 0.99 eV, which makes the least direct gap 1.42 eV, as in HSE06. The band gap in HSE06 is 1.35 eV, and without phonons nothing is absorbed between the two.", "The transition across r²SCAN's least direct gap, at a point near k = (0.48, 0.12, 0.01), is weak: its Kane energy 2|p|²/m is 0.02 eV, as a mean over polarisations. That is summed over the 2 transitions within about 0.03 eV of the lowest. The first transition at that point whose mean Kane energy is 1 eV or more lies 1.46 eV higher.", "Some polarisation reaches 1 per μm at 1.43 eV, and at 1.54 eV all of them do, a spread of 0.12 eV. The first polarisation lies at 15° from c and the last at 4° from a, 69° apart.", "Up to 8 eV, the mean ε₂, smoothed, has peaks of 2.9 at 1.8 eV, 5.3 at 3.1 eV and 6.6 at 7.4 eV.", "Light of 589 nm lies above the direct gap, so the index there is the real part of a complex one, which we haven't tested and which can change fast with the wavelength. The mean index doesn't rise from 656 nm to 486, where it is 2.51 and 2.29, so it has no Abbe number.", "The mean indices, the absorption, its onsets and the efficiency are from n and k averaged over the three principal polarisations, whose permittivities are the eigenvalues of the complex tensor. The electronic permittivity is the mean of those eigenvalues in the static limit, and so needn't be the mean index squared. At 589 nm the three polarisations have indices of 1.98, 2.17 and 2.88, and coefficients 4πk/λ of 7.1, 7.5 and 8.8 per μm. The principal polarisations aren't all linear here, so their indices differ from those of linear ones, which give the birefringence. The onsets that are given for single polarisations are for linear ones, which needn't be these. Where the polarisations differ much, a real film or powder can be far from their mean, depending on its grains' size and orientation.", "Sunlight (AM1.5G) offers 34.7 mA/cm² above the band gap of 1.35 eV, of which a film 500 nm thick on a mirror, with no reflection at its front, absorbs 31.1 by direct transitions. With only the radiative loss of a perfect absorber with that gap, a film's efficiency would be 30.1%. That is as uncertain as the absorption near the edge.", "The shift exceeds the gap that it corrects, so the strength of the absorption near the edge is uncertain. If p, d or f levels of Ir form a band edge, spin–orbit coupling mixes them, which can brighten a weak or forbidden transition, though not one that parity forbids, and can shrink the spread between polarisations.", "Spin–orbit coupling, which is left out, narrows the least direct gap by 0.11 eV, and may move the onsets by as much.", "The remaining notes are on the crystal's structure and ground state.", "The ground state's band edges weren't searched for again with spin–orbit coupling, so its gap with that may be too wide.", "In r²SCAN, a gap as narrow as this crystal's is often half the real one, or less."]}, "run_times": {"this_property": ["HSE06 single point with band energies (52 atoms, 16 k-points, bands at 6 k-points): 3.3 min on 32 vCPUs (AMD EPYC).", "r²SCAN single point with independent-particle optics, 2 runs (52 atoms, 54 k-points): 2.4 min (1 k-point for the optics, 169 empty bands) and 83 min (264 empty bands) on 16 vCPUs (AMD EPYC).", "Together these used 25 vCPU-hours."]}}